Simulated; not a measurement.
{"formula": "MgHg2Se3", "space_group": "Imm2", "property": "infrared spectrum", "method": {"name": "r²SCAN+rVV10, from the harmonic vibrations at Γ and the Born charges, with the response to a field in r²SCAN", "program": "dft", "known_error": "In our tests of r²SCAN on 200 measured infrared and Raman lines of 41 crystals, half of the frequencies were within 1.6% and nine in ten within 7%, soft ones worst, but no intensity was compared with a measurement."}, "notes": ["By symmetry, the optical modes are 2A2, seen in Raman spectra alone; and 5A1 + 3B1 + 5B2, seen in both Raman and infrared spectra.", "Only a few kinds of bond are examined in naming a mode's motion, so it may also stretch others.", "The lines are at their harmonic, transverse frequencies. Stability away from Γ wasn't calculated. Intensities are areas, averaged over directions and for a mole of the formula as it's written. A relative one has the largest as 100, and is null where symmetry forbids the line. Brackets give the direction of the field that is absorbed. Only the main shares of the kinetic energy are given.", "The values leave out spin–orbit coupling."], "caution": "Some of these results are doubtful; see the notes after them.", "structure": {"cell": {"a": 4.314, "b": 12.865, "c": 6.041}, "sites": [["Mg", "2a", 0, 0, 0], ["Hg", "4d", 0, 0.3343, 0.0058], ["Se", "2b", 0, 0.5, 0.2712], ["Se", "4d", 0, 0.1619, 0.2479]], "relaxed_in": "r²SCAN+rVV10", "starting_structure": "a calculated one from the Alexandria database"}, "values": {"infrared_active_lines": 13, "strongest_line_cm-1": 280, "its_intensity_km_per_mol": 251, "total_intensity_km_per_mol": 1377, "highest_polar_longitudinal_frequency_cm-1": 300, "lines": [{"frequency_cm-1": 20, "symmetry": "A2", "relative_intensity": null, "raman_active": true, "kinetic_energy": "Hg 85%"}, {"frequency_cm-1": 37, "symmetry": "A1 (∥ c)", "relative_intensity": 4, "raman_active": true, "kinetic_energy": "Hg 80%, Se 17%"}, {"frequency_cm-1": 41, "symmetry": "B1 (∥ a)", "relative_intensity": 10, "raman_active": true, "kinetic_energy": "Se 60%, Hg 20%, Mg 20%"}, {"frequency_cm-1": 45, "symmetry": "B2 (∥ b)", "relative_intensity": 6, "raman_active": true, "kinetic_energy": "Hg 71%, Se 23%"}, {"frequency_cm-1": 109, "symmetry": "B2 (∥ b)", "relative_intensity": 39, "raman_active": true, "kinetic_energy": "Hg 53%, Se 41%", "motion": "stretches Hg–Se"}, {"frequency_cm-1": 114, "symmetry": "A1 (∥ c)", "relative_intensity": 52, "raman_active": true, "kinetic_energy": "Se 50%, Hg 45%", "motion": "stretches Hg–Se"}, {"frequency_cm-1": 139, "symmetry": "B1 (∥ a)", "relative_intensity": 98, "raman_active": true, "kinetic_energy": "Se 80%, Hg 19%", "motion": "stretches Hg–Se"}, {"frequency_cm-1": 158, "symmetry": "B2 (∥ b)", "relative_intensity": 35, "raman_active": true, "kinetic_energy": "Se 89%", "motion": "stretches Hg–Se"}, {"frequency_cm-1": 159, "symmetry": "A2", "relative_intensity": null, "raman_active": true, "kinetic_energy": "Se 85%", "motion": "stretches Hg–Se"}, {"frequency_cm-1": 163, "symmetry": "A1 (∥ c)", "relative_intensity": 18, "raman_active": true, "kinetic_energy": "Se 95%"}, {"frequency_cm-1": 168, "symmetry": "B2 (∥ b)", "relative_intensity": 8, "raman_active": true, "kinetic_energy": "Se 90%", "motion": "stretches Hg–Se"}, {"frequency_cm-1": 171, "symmetry": "A1 (∥ c)", "relative_intensity": 15, "raman_active": true, "kinetic_energy": "Se 86%", "motion": "stretches Hg–Se"}, {"frequency_cm-1": 276, "symmetry": "B2 (∥ b)", "relative_intensity": 94, "raman_active": true, "kinetic_energy": "Mg 80%, Se 20%", "motion": "stretches Mg–Se"}, {"frequency_cm-1": 280, "symmetry": "A1 (∥ c)", "relative_intensity": 100, "raman_active": true, "kinetic_energy": "Mg 83%, Se 16%", "motion": "stretches Mg–Se"}, {"frequency_cm-1": 288, "symmetry": "B1 (∥ a)", "relative_intensity": 70, "raman_active": true, "kinetic_energy": "Mg 76%, Se 24%", "motion": "stretches Mg–Se"}]}, "ground_state": {"method": "r²SCAN+rVV10", "program": "dft", "energy_above_hull_meV_per_atom": 36, "magnetic_order": "none"}, "notes_on_the_results": {"notes": ["The second strongest line, at 139 cm⁻¹, is 98% as strong as the strongest, so a small error could make them change places.", "The Born charges, as means over directions and each element's atoms, are 1.94 for Mg, 2.78 for Hg and −2.50 for Se.", "The remaining notes are on the crystal's structure and ground state.", "In r²SCAN+rVV10, a gap as narrow as this crystal's is often half the real one, or less."]}, "run_times": {"this_property": ["r²SCAN+rVV10 finite-difference Γ-point phonons with their ground state (6 atoms, 240 k-points): 81 s on 16 vCPUs (Intel Xeon).", "r²SCAN DFPT permittivity and Born charges with their ground state (6 atoms, 240 k-points, further k-points of its own for the field's response): 74 s on 16 vCPUs (Intel Xeon).", "Together these used 41 vCPU-minutes."]}}